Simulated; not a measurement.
{"formula": "Na6H5Cl", "space_group": "C2/m", "property": "orbital make-up of the electronic states", "method": {"name": "r²SCAN, with Löwdin's projections of the states", "program": "our DFT code", "known_error": "In our tests on 61 crystals, our DFT code and VASP agreed within 0.05 eV on a centre and 1 point on a share nine times in ten, but another choice of orbitals often changes a share by 10 to 60% of itself, and typically moves a centre by 0.1 eV, or by 0.3 for an early metal's d and 0.7 for a metal's p."}, "notes": ["Our DFT code projects the states on free atoms' orbitals, made orthogonal by Löwdin's method, and our own script averages over energy, so counts and shares are approximate.", "A shell's centre is the mean energy of the middle 80% of its filled states, over all its element's atoms, and its marks are the means around their 10% and 90% points. Its count includes its share of the bonds, so a formally empty shell has one too.", "Energies are from the valence-band top, and states are counted down to −12 eV, or −17 for Cl 3p. A shell may have gaps between its marks, so its centre is a mean and needn't be a level. Weight in a distant band can pull a mark far out, and the centre too.", "The shares of the highest filled and the lowest empty state are means over any states that are degenerate with them. Those within 0.3 eV can differ, since a flatter band nearby can outweigh that state.", "The remaining notes are on the crystal's structure and ground state.", "The gap in r²SCAN is typically 20 to 30% too narrow, by our tests."], "caution": "Some of these results are doubtful; see the notes after them.", "structure": {"cell": {"a": 6.123, "b": 10.636, "c": 6.092, "beta": 109.39}, "sites": [["Na", "4i", 0.2319, 0, 0.769], ["Na", "8j", 0.2332, 0.18, 0.2448], ["H", "2a", 0, 0, 0], ["H", "4g", 0, 0.3301, 0], ["H", "4h", 0, 0.1669, 0.5], ["Cl", "2d", 0, 0.5, 0.5]], "relaxed_in": "r²SCAN", "starting_structure": "a calculated one from the Alexandria database"}, "values": {"filled_shells": {"H 1s": {"electrons_per_atom": 1.6, "centre_eV": -0.65, "lower_mark_eV": -1.9, "upper_mark_eV": -0.1}, "Cl 3p": {"electrons_per_atom": 5.8, "centre_eV": -2.93, "lower_mark_eV": -3.3, "upper_mark_eV": -1.7}}, "shares_within_0.3_eV_of_the_valence_band_top_percent": {"H 1s": 94, "Cl 3p": 1, "the rest": 5}, "shares_within_0.3_eV_of_the_conduction_band_bottom_percent": {"H 1s": 2, "Cl 3p": 1, "the rest": 96}, "shares_of_the_highest_filled_state_percent": {"H 1s": 97, "the rest": 3}, "shares_of_the_lowest_empty_state_percent": {"Cl 3p": 2, "the rest": 98}}, "ground_state": {"method": "r²SCAN", "program": "our DFT code", "energy_above_hull_meV_per_atom": 30, "magnetic_order": "none"}, "notes_on_the_results": {"notes": ["The rest of the states lies in shells that aren't named, such as most elements' outer s, or in no orbital, as between the atoms. At the conduction-band bottom it is so large that the named shells are a poor description. Most metals' empty p shells aren't projected on, so their neighbours' counts and shares take in part of that weight."]}, "run_times": {"this_property": ["Our DFT code, r²SCAN single point with density of states (12 atoms, 5×5×5 k-mesh, 1,210-point k-mesh for the density of states): 21 s on 16 vCPUs (Intel Xeon)."]}}